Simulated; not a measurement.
{"film": "amorphous Ge₂As₃Se₅", "guest": "Ru", "method": "Plane-wave PAW DFT in our DFT code, at Γ, in fixed periodic cells with one added atom of the guest. Many starts were proposed by a learned potential, and r²SCAN found every structure here, with a cutoff of 330 eV, coarse grids and a held total spin. Energies are single points at those structures, with a free spin and the program's search for lower electronic states, in r²SCAN, r²SCAN+rVV10 and PBEsol at 570 eV, and in HSE06 and DD-PBE0 at 510 eV. (The cutoffs are smooth, and the program's warnings quote their upper ends, 10% higher.) Another method may prefer another site, spin or path than r²SCAN's. DD-PBE0 is PBE0 with 1/ε∞ of exact exchange, here 0.14. A full shell with a wide gap was tested for a magnetic state only in r²SCAN. There is no spin–orbit coupling, and no thermal or zero-point term. A cell's highest filled and lowest empty Kohn–Sham levels are given where they lie at the guest, shifted for its images, which can put them outside the gap.", "cells": "The film is modelled by 6 periodic cells, with no surface, which were chosen from 10 for a low energy and a wide gap. First a learned NEP potential quenched them from the melt at a median rate of about 0.5 K/ps under 0.3 GPa, and the learned PET-MAD-S 1.6 annealed those. r²SCAN, in an earlier build of our DFT code, then aged each by keeping whichever of over 100 local disturbances lowered it, and r²SCAN+rVV10 relaxed it to zero stress. This record uses 2 of them.", "check_against_measurements": "We found no measured energy of solution or charge level to check these against. In As₂Se₃, cells with Cu, Ag or Au are stablest at −1 at mid-gap, while tracers of all three drift as about +1 in the real glass. In HSE06, +1 lies under 0.1 eV higher (4% of the gap or less). The guest's Bader charge is nearly the same at both, so the glass holds the two further electrons. Ten ions' bonds in silica, two silicate glasses and As₂Se₃ were a mean of 3.7% from those in X-ray absorption, and mostly too long, which missed our mark of 3%. The measured ions have compensating charges nearby, which these lack, and six are in a glass of another composition.", "known_errors": "Cells scatter by a median 0.14 eV, and in 10 trials another seed's first search moved the stablest energy by a mean of 0.15 eV (each about 6% of a typical one), and at worst by 0.65 eV. In cells four times as large, 9 energies at charge +1 moved by a mean of 0.02 eV (about 1%), 16 at +2 by 0.10 eV (2%), and 10 at higher charges by 0.25 eV (5%), and at worst by 0.53 eV. About a tenth of charged sites have a potential that is centred away from the guest, and can be further off. VASP's r²SCAN, at the same structures, differed from 21 energies of solution by a mean of 0.04 eV (1.5%). A search twice as hard found a site over 0.1 eV lower for 16 of 81 charges, and ended that much higher for 3. Real films have rarer and deeper sites, and other defects, than a few small cells do, and their density may differ.", "film_alone": {"atoms_in_a_cell": {"As": 30, "Ge": 20, "Se": 50}, "density_g_per_cm3": 4.48, "r²SCAN_permittivity_at_Γ_as_a_median_of_three_cells": {"static": 9.21, "optical": 6.99}, "gap_at_Γ_eV": {"r²SCAN": 1.32, "r²SCAN+rVV10": 1.31, "PBEsol": 1.06, "HSE06": 1.78, "DD-PBE0": 1.85}, "flaws_summed_over_these_cells": {"As with 4 bonds": 1, "Ge with 3 bonds": 2, "Ge with 2 bonds": 2, "Se with 3 bonds": 3, "Se with 1 bonds": 2}}, "definitions": "An energy of solution is that of moving one atom from its own crystal (hcp Ru, relaxed in each semilocal method on a dense mesh), or from the vacuum, to the lowest site found in a cell. Any electrons go to or from the middle of that method's gap. A real contact sets another Fermi level, and each eV higher adds the charge × 1 eV, so a negative energy needn't mean that the metal dissolves. A charge is the whole cell's, and needn't be the guest's oxidation state. Its images are corrected by Kumagai and Oba's scheme. Charges from −1 to +4 were tried. A learned potential relaxed over 100 starts in a cell, in its voids and its bonds, and at each charge r²SCAN relaxed the lowest few and some others. The guest replaces no atom, so a slow reaction with the film could end lower. A charge has values only if r²SCAN leaves no loose electron, hole or spin in the film in at least half of the cells, though the film's own bonds may take up or give a pair of electrons. A level under 0 or over the gap lies in a band. Two of the film's atoms count as bonded up to 0.33 Å over their covalent radii's sum, unless both are Si, Ge, B or P and they share two or more N, O or C neighbours. A bond is listed as broken or made only if their distance also changes by over 0.5 Å, and a metal's contacts with metals, Si or Ge aren't listed.", "stablest_charge_at_mid-gap": {"r²SCAN": "0", "r²SCAN+rVV10": "0", "PBEsol": "0", "HSE06": "0", "DD-PBE0": "0"}, "its_mean_energy_of_solution_eV": {"from_its_crystal": {"r²SCAN": -0.01, "r²SCAN+rVV10": -0.01, "PBEsol": -0.29}, "from_the_free_atom": {"r²SCAN": -6.28, "r²SCAN+rVV10": -6.68, "PBEsol": -8.06, "HSE06": -5.7, "DD-PBE0": -6.09}}, "references'_moments_μB": {"the_free_atom": 4.0}, "mean_charge_levels_over_the_valence_edge_eV": {"r²SCAN": {"+4/+2": -0.5, "+2/+1": -0.13, "+1/0": 0.28, "0/−1": 0.92}, "r²SCAN+rVV10": {"+4/+2": -0.51, "+2/+1": -0.13, "+1/0": 0.28, "0/−1": 0.9}, "PBEsol": {"+4/+2": -0.58, "+2/0": 0.03, "0/−1": 0.8}, "HSE06": {"+4/+2": -0.26, "+2/+1": 0.22, "+1/0": 0.46, "0/−1": 1.27}, "DD-PBE0": {"+4/+2": -0.22, "+2/+1": 0.3, "+1/0": 0.47, "0/−1": 1.23}}, "methods_agree_on": {"the_stablest_charge": true, "the_sign_from_its_crystal": true, "the_sign_from_the_free_atom": true}, "by_charge": {"−1": {"mean_from_its_crystal_eV": {"r²SCAN": 0.25, "r²SCAN+rVV10": 0.24, "PBEsol": -0.02}, "mean_from_the_free_atom_eV": {"r²SCAN": -6.02, "r²SCAN+rVV10": -6.43, "PBEsol": -7.79, "HSE06": -5.32, "DD-PBE0": -5.79}, "r²SCAN_lowest_sites": {"cell 1": {"charge_correction_in_that_eV": 0.07, "film's_bonds_changed": {"broken": {"As–Ge": 1, "As–Se": 2, "As–As": 1}, "made": {"As–As": 1, "As–Se": 1}}, "neighbours_Å": "Ge 2.41, Se 2.45, Se 2.51, As 2.51, Se 2.52, Se 2.57", "guest's_Bader_charge_e": 0.26, "cell's_moment_μB": 1.0, "guest's_Hirshfeld_moment_μB": 0.39, "lowest_empty_level": {"over_the_film's_valence_edge_eV": 0.9, "share_on_the_guest": 0.3}, "atoms_within_3.6_Å_of_the_guest_xyz": "Ge -1.00 2.17 -0.35; Se -0.80 -1.06 2.06; Se -2.11 -1.18 -0.66; As 1.45 -1.90 -0.76; Se 2.21 0.80 0.92; Se 0.64 0.65 -2.41; Ge -0.61 -3.03 -1.34"}, "cell 2": {"from_its_crystal_eV": -0.11, "charge_correction_in_that_eV": 0.1, "film's_bonds_changed": {"broken": {"As–As": 1, "As–Se": 1, "Ge–Se": 3}, "made": {"As–Se": 2, "As–Ge": 1, "Ge–Se": 1}}, "neighbours_Å": "As 2.40, Se 2.46, Se 2.46, Ge 2.46, Se 2.48, Se 2.49", "guest's_Bader_charge_e": 0.23, "cell's_moment_μB": 1.0, "guest's_Hirshfeld_moment_μB": 0.08, "atoms_within_3.6_Å_of_the_guest_xyz": "As -1.50 -0.63 -1.77; Se 1.00 -2.24 0.03; Se -1.48 -1.07 1.64; Ge 1.69 0.99 1.49; Se 1.51 0.87 -1.75; Se -0.90 2.29 0.39"}}}, "0": {"mean_from_its_crystal_eV": {"r²SCAN": -0.01, "r²SCAN+rVV10": -0.01, "PBEsol": -0.29}, "mean_from_the_free_atom_eV": {"r²SCAN": -6.28, "r²SCAN+rVV10": -6.68, "PBEsol": -8.06, "HSE06": -5.7, "DD-PBE0": -6.09}, "r²SCAN_lowest_sites": {"cell 1": {"film's_bonds_changed": {"broken": {"As–Se": 1, "As–As": 1}, "made": {"As–Se": 1}}, "neighbours_Å": "Ge 2.39, As 2.48, Se 2.50, Se 2.51, Se 2.55, Se 2.57", "guest's_Bader_charge_e": 0.21, "cell's_moment_μB": 0, "atoms_within_3.6_Å_of_the_guest_xyz": "Ge -1.05 2.14 0.01; As 1.37 -1.97 -0.63; Se -2.13 -1.18 -0.53; Se 2.16 0.73 1.05; Se 0.61 0.47 -2.43; Se -0.86 -1.16 2.12; Ge -0.70 -3.12 -1.08"}, "cell 2": {"from_its_crystal_eV": -0.36, "film's_bonds_changed": {"broken": {"As–As": 1, "As–Se": 1, "Ge–Se": 3}, "made": {"As–Se": 2, "As–Ge": 1, "Ge–Se": 1}}, "neighbours_Å": "As 2.42, Se 2.44, Ge 2.46, Se 2.46, Se 2.48, Se 2.48", "guest's_Bader_charge_e": 0.23, "cell's_moment_μB": 0, "atoms_within_3.6_Å_of_the_guest_xyz": "As -1.51 -0.67 -1.77; Se 1.44 1.06 -1.66; Ge 1.70 0.85 1.56; Se -0.94 2.25 0.36; Se -1.48 -1.12 1.64; Se 0.99 -2.28 0.02"}}}, "+1": {"mean_from_its_crystal_eV": {"r²SCAN": 0.36, "r²SCAN+rVV10": 0.37, "PBEsol": 0.33}, "mean_from_the_free_atom_eV": {"r²SCAN": -5.91, "r²SCAN+rVV10": -6.3, "PBEsol": -7.43, "HSE06": -5.27, "DD-PBE0": -5.64}, "r²SCAN_lowest_sites": {"cell 1": {"charge_correction_in_that_eV": 0.13, "film's_bonds_changed": {"broken": {"As–Se": 1, "As–As": 1, "As–Ge": 1}, "made": {"As–Se": 2}}, "neighbours_Å": "As 2.37, Ge 2.42, Se 2.49, Se 2.53, Ge 2.60, Se 2.75", "guest's_Bader_charge_e": 0.09, "cell's_moment_μB": 1.0, "guest's_Hirshfeld_moment_μB": 0.41, "lowest_empty_level": {"over_the_film's_valence_edge_eV": 0.44, "share_on_the_guest": 0.29}, "atoms_within_3.6_Å_of_the_guest_xyz": "As 0.06 0.59 2.29; Ge -2.35 -0.31 0.48; Se 1.15 -2.13 0.60; Se -0.78 2.40 -0.23; Ge 1.28 1.37 -1.80; Se -0.74 -1.63 -2.09"}, "cell 2": {"from_its_crystal_eV": 0.01, "charge_correction_in_that_eV": 0.12, "film's_bonds_changed": {"broken": {"As–As": 1, "As–Se": 1, "Ge–Se": 2}, "made": {"As–Se": 1, "As–Ge": 1, "Ge–Se": 1}}, "neighbours_Å": "As 2.42, Se 2.46, Se 2.48, Se 2.48, Se 2.48, Ge 2.66", "guest's_Bader_charge_e": 0.29, "cell's_moment_μB": 1.0, "atoms_within_3.6_Å_of_the_guest_xyz": "As -1.50 -0.63 -1.79; Se -0.97 2.18 0.61; Se -1.48 -1.27 1.52; Se 1.36 1.13 -1.73; Se 1.02 -2.25 -0.21; Ge 2.15 0.82 1.33"}}}, "+2": {"mean_from_its_crystal_eV": {"r²SCAN": 1.15, "r²SCAN+rVV10": 1.16, "PBEsol": 0.7}, "mean_from_the_free_atom_eV": {"r²SCAN": -5.12, "r²SCAN+rVV10": -5.51, "PBEsol": -7.07, "HSE06": -4.59, "DD-PBE0": -5.01}, "r²SCAN_lowest_sites": {"cell 1": {"from_its_crystal_eV": 1.33, "charge_correction_in_that_eV": 0.52, "film's_bonds_changed": {"broken": {"As–Se": 1, "As–As": 1}, "made": {"As–Se": 2}}, "neighbours_Å": "Ge 2.37, Se 2.44, As 2.47, Se 2.52, Se 2.52, Se 2.68", "guest's_Bader_charge_e": 0.23, "cell's_moment_μB": 0, "atoms_within_3.6_Å_of_the_guest_xyz": "Ge -1.08 2.11 0.01; Se 0.72 0.43 -2.29; As 0.77 -2.33 0.25; Se -2.18 -1.12 -0.55; Se 2.15 0.75 1.07; Se -0.69 -1.55 2.08"}, "cell 2": {"from_its_crystal_eV": 0.97, "charge_correction_in_that_eV": 0.53, "film's_bonds_changed": {"broken": {"As–As": 1, "As–Se": 1, "Ge–Se": 3}, "made": {"As–Se": 2, "As–Ge": 1, "Ge–Se": 1, "Se–Se": 1}}, "neighbours_Å": "Se 2.33, As 2.41, Se 2.47, Ge 2.48, Se 2.48, Se 2.57", "guest's_Bader_charge_e": 0.25, "cell's_moment_μB": 0, "atoms_within_3.6_Å_of_the_guest_xyz": "Se -0.89 2.11 0.42; As -1.43 -0.77 -1.79; Se -1.43 -1.22 1.60; Ge 1.78 0.77 1.55; Se 1.51 1.07 -1.65; Se 1.05 -2.35 0.00"}}}, "+4": {"mean_from_its_crystal_eV": {"r²SCAN": 3.47, "r²SCAN+rVV10": 3.49, "PBEsol": 2.91}, "mean_from_the_free_atom_eV": {"r²SCAN": -2.8, "r²SCAN+rVV10": -3.18, "PBEsol": -4.85, "HSE06": -2.3, "DD-PBE0": -2.73}, "r²SCAN_lowest_sites": {"cell 1": {"from_its_crystal_eV": 3.55, "charge_correction_in_that_eV": 1.74, "film's_bonds_changed": "none", "neighbours_Å": "Ge 2.36, Se 2.50, Se 2.51, Se 2.54, Se 2.55, Se 2.58", "guest's_Bader_charge_e": 0.31, "cell's_moment_μB": 0, "atoms_within_3.6_Å_of_the_guest_xyz": "Ge 0.23 -1.43 1.87; Se -2.38 -0.09 -0.76; Se 2.45 0.45 0.32; Se -0.45 1.15 2.22; Se 0.69 -0.95 -2.26; Se -0.51 2.29 -1.07; Ge 1.48 2.32 1.54; Ge 0.94 1.38 -2.79; Ge -1.58 -1.67 -2.40"}, "cell 2": {"from_its_crystal_eV": 3.4, "charge_correction_in_that_eV": 1.69, "film's_bonds_changed": {"broken": {"As–As": 1, "As–Se": 1, "Ge–Ge": 1}, "made": {"As–Se": 1, "Ge–Se": 2}}, "neighbours_Å": "Ge 2.45, Se 2.46, As 2.47, As 2.56, Se 2.57, Se 2.58, As 2.66", "guest's_Bader_charge_e": 0.14, "cell's_moment_μB": 0, "atoms_within_3.6_Å_of_the_guest_xyz": "Ge 2.37 -0.62 0.02; Se 0.11 -0.28 -2.45; As -1.64 -1.85 -0.08; As 1.00 -1.60 1.72; Se 0.37 0.58 2.48; Se 0.36 2.53 -0.36; As -2.63 0.39 -0.02; Ge 2.01 2.15 1.45; Ge 1.26 1.82 -2.52"}}}}, "charges_with_no_value": {"+3": "In r²SCAN a hole lies in the film, or in a new bond between its anions, in most or all of the cells."}, "doubts": ["Some of these results are doubtful; see the notes after them."], "notes_on_the_results": {"doubts": ["At charge −1 in cell 1, the guest binds to or undoes a flaw of the cell's own (As with 4 bonds, Ge with 2 bonds, Se with 1 bonds), which may hold some of the charge, and may be rarer in a real film.", "At charge −1 in cell 1, the film ends 0.30 eV lower in r²SCAN once the guest is taken out again, and that gain isn't counted.", "At charge −1 in cell 2, in PBEsol, an electron lies in the film, away from the guest.", "At charge −1 in cell 2, the guest binds to or undoes a flaw of the cell's own (Ge with 3 bonds, Se with 1 bonds, Se with 3 bonds), which may hold some of the charge, and may be rarer in a real film.", "At charge 0 in cell 1, the guest binds to or undoes a flaw of the cell's own (As with 4 bonds, Ge with 2 bonds, Se with 1 bonds), which may hold some of the charge, and may be rarer in a real film.", "At charge 0 in cell 1, the film ends 0.30 eV lower in r²SCAN once the guest is taken out again, and that gain isn't counted.", "At charge 0 in cell 2, the guest binds to or undoes a flaw of the cell's own (Ge with 3 bonds, Se with 1 bonds, Se with 3 bonds), which may hold some of the charge, and may be rarer in a real film.", "At charge +1 in cell 1, the guest binds to or undoes a flaw of the cell's own (As with 4 bonds, Ge with 2 bonds, Se with 1 bonds), which may hold some of the charge, and may be rarer in a real film.", "At charge +1 in cell 1, the film ends 0.30 eV lower in r²SCAN once the guest is taken out again, and that gain isn't counted.", "At charge +1 in cell 2, in r²SCAN, r²SCAN+rVV10, PBEsol, HSE06 and DD-PBE0, much of the spin lies in the film, away from the guest.", "At charge +1 in cell 2, the guest binds to or undoes a flaw of the cell's own (Ge with 3 bonds, Se with 1 bonds, Se with 3 bonds), which may hold some of the charge, and may be rarer in a real film.", "At charge +2 in cell 1, the guest binds to or undoes a flaw of the cell's own (As with 4 bonds, Ge with 2 bonds, Se with 1 bonds), which may hold some of the charge, and may be rarer in a real film.", "At charge +2 in cell 1, the film ends 0.30 eV lower in r²SCAN once the guest is taken out again, and that gain isn't counted.", "At charge +2 in cell 2, the guest binds to or undoes a flaw of the cell's own (Ge with 3 bonds, Se with 1 bonds, Se with 3 bonds), which may hold some of the charge, and may be rarer in a real film.", "At charge +4 in cell 1, in r²SCAN, r²SCAN+rVV10, PBEsol, HSE06 and DD-PBE0, a hole lies in the film, or in a new bond between its anions.", "At charge +4 in cell 1, the guest binds to or undoes a flaw of the cell's own (Ge with 3 bonds), which may hold some of the charge, and may be rarer in a real film.", "At charge +4 in cell 2, the guest binds to or undoes a flaw of the cell's own (Ge with 3 bonds, Se with 1 bonds, Se with 3 bonds), which may hold some of the charge, and may be rarer in a real film."]}, "run_times": ["the guest's starting places, by geometry alone, 2 runs: 10 s each on 4 vCPUs (Intel Xeon).", "relaxations with a learned potential, and not DFT, 24 runs (101 atoms): 4 to 18 s each on one shared H100.", "relaxations at each charge, in r²SCAN at the searches' cutoff, in our DFT code, 2 runs (101 atoms): 466 to 537 s each on one H100.", "relaxations at each charge, in r²SCAN at the searches' cutoff, in our DFT code, 2 runs (101 atoms): 3,746 to 6,061 s each on 4 vCPUs (AMD EPYC 9755).", "single points in r²SCAN, then r²SCAN+rVV10, then PBEsol, with the search for lower states, in our DFT code, 12 runs (100 to 101 atoms): 223 to 2,174 s each on 8 vCPUs (AMD EPYC, AMD EPYC 9755, Intel Xeon).", "single points in HSE06, then DD-PBE0, with the search for lower states, in our DFT code, 2 runs (100 atoms): 1,172 to 3,849 s each on 16 vCPUs (AMD EPYC, Intel Xeon).", "single points in HSE06, then DD-PBE0, with the search for lower states, in our DFT code, 10 runs (101 atoms): 43 to 71 s each on one H100.", "relaxations of the film with the guest taken out, in r²SCAN at the searches' cutoff, in our DFT code, 2 runs (100 atoms): 865 to 1,267 s each on 4 vCPUs (AMD EPYC 9755).", "single points in r²SCAN, with the search for lower states, in our DFT code, 2 runs (100 atoms): 667 to 822 s each on 8 vCPUs (AMD EPYC 9755).", "the free atom in r²SCAN, in our DFT code (1 atoms): 29 s on 8 vCPUs (AMD EPYC).", "the free atom in r²SCAN+rVV10, in our DFT code (1 atoms): 34 s on 8 vCPUs (AMD EPYC).", "the free atom in PBEsol, in our DFT code (1 atoms): 9 s on 8 vCPUs (AMD EPYC).", "the free atom in HSE06, in our DFT code (1 atoms): 70 s on 8 vCPUs (AMD EPYC).", "the free atom in DD-PBE0, in our DFT code (1 atoms): 132 s on 8 vCPUs (Intel Xeon).", "the guest's own crystal, relaxed in r²SCAN, in our DFT code (2 atoms): 16 s on 8 vCPUs (AMD EPYC).", "the guest's own crystal, relaxed in r²SCAN+rVV10, in our DFT code (2 atoms): 17 s on 8 vCPUs (AMD EPYC).", "the guest's own crystal, relaxed in PBEsol, in our DFT code (2 atoms): 9 s on 8 vCPUs (AMD EPYC)."]}